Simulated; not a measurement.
{"formula": "InSiSe3", "space_group": "P-31m", "property": "point defect", "of": {"defect": "Si vacancy"}, "method": {"name": "r²SCAN+rVV10 supercell at one k-point, searched from several starting structures in PBEsol, corrected for its size, and set against HSE06's band edges", "program": "VASP 6.6.1, with our DFT code for the band edges and the permittivity, and pydefect 0.10.1 for the correction", "known_error": "This sort of defect wasn't checked systematically, but donors' levels deeper than 0.1 eV were 0.4 eV from measured ones on average, and anion vacancies' 0.6 eV; formation energies were 0.5 eV off for Schottky and Frenkel pairs, nearly all in halides, and a like calculation of neutral oxygen vacancies was 0.8 eV off."}, "notes": ["Charges from +2 to −2 were calculated, in a supercell of 60 atoms whose images lie 11.3 Å apart. There, at one mean-value k-point, away from Γ, VASP relaxed 19 defect structures with PBEsol, and then, with r²SCAN+rVV10, the best at each charge that the defect held. A relaxation stops, often at its first step in the second functional, once it is predicted to gain under 4 meV more in the first or 8 meV in the second, and that gain is counted. One that runs out of steps may have up to 50 meV left. The size correction (after Kumagai and Oba) uses a static permittivity of 6.4 to 16.7 by axis.", "Two or more of the vacancy's holes can bond the anions around it in many ways, and the search began from few of those. In our tests on cations' vacancies a wider one lowered some states by over 1 eV, and changed the stable charges of 25 of 38, mostly by adding a positive one low in the gap. So at the charges that hold that many holes the energy may be too high, and a stable charge or a level may be missing or wrong.", "The remaining notes are on the crystal's structure and ground state.", "The gap in r²SCAN+rVV10 is typically 20 to 30% too narrow, by our tests."], "caution": "Some of these results are doubtful; see the notes after them.", "values": {"host_band_gap_eV": 1.64, "stable_charges": [2, 1, 0, -2], "further_charges_may_be_stable": true, "transition_levels": [{"charges": "+2/+1", "above_valence_band_eV": 0.54, "below_conduction_band_eV": 1.1}, {"charges": "+1/0", "above_valence_band_eV": 0.87, "below_conduction_band_eV": 0.77}, {"charges": "0/-2", "above_valence_band_eV": 1.15, "below_conduction_band_eV": 0.49}], "formation_energy_with_fermi_level_at_valence_band_top_eV": {"+2": -0.05, "+1": 0.49, "0": 1.36, "-1": 2.72, "-2": 3.65}, "formation_energy_with_fermi_level_in_mid_gap_eV": 1.31, "growth_for_these_energies": {"favours_the_defect": "most", "chemical_potentials_from_elements_at_0_K_eV": {"Si": -1.1}, "in_equilibrium_with": ["solid SiSe₂ (structure by analogy)", "solid In₂Se₃ from the Materials Project"]}, "opposite_growth": {"chemical_potentials_from_elements_at_0_K_eV": {"Si": 0.0}, "in_equilibrium_with": ["elemental Si"], "adds_to_formation_energy_eV": 1.1}, "unpaired_electrons": {"+2": 0, "+1": 1, "0": 0, "-2": 0}, "capture_of_a_carrier": {"charge_before": 0, "captures": "hole", "zero_phonon_line_eV": 0.87, "relaxation_energy_eV": 0.38, "mean_phonon_energy_meV": 21, "huang_rhys_factor": 18.5, "classical_barrier_to_nonradiative_capture_eV": 0.15, "emission_peak_if_radiative_eV": 0.48, "emission_width_at_300_K_eV": 0.34}}, "structure": {"cell": {"a": 6.519, "c": 6.788}, "sites": [["In", "2c", "1/3", "2/3", 0], ["Si", "2e", 0, 0, 0.1677], ["Se", "6k", 0.3362, 0, 0.2608]], "relaxed_in": "r²SCAN+rVV10", "starting_structure": "a calculated one, made by putting other elements into a structure from the Materials Project or the Crystallography Open Database and relaxing it with the learned potential PET-OMat"}, "ground_state": {"method": "r²SCAN+rVV10", "program": "our DFT code", "energy_above_hull_meV_per_atom": 0, "magnetic_order": "none"}, "notes_on_the_results": {"notes": ["Aligned by the mean electrostatic potential, HSE06's valence-band top lies 0.25 eV below r²SCAN+rVV10's, and its conduction-band bottom 0.14 eV above r²SCAN+rVV10's, whose gap is 1.25 eV with the supercell's settings. Unless it is said below, a deep level stays put while those edges move, so its depth changes by that edge's shift.", "The level (0/−2) takes more than one electron at once (negative U), and there the charge −1 lies 0.21 eV higher.", "At a charge of 0, one Se atom nearby moves 2.4 Å, into the empty site, and then has 1 Si at 2.27 Å and 2 Se at 2.58 to 2.61 Å. At a charge of +1, with one unpaired electron and 83% of the atoms' spin on three Se, one Se atom nearby moves 2.2 Å, into the empty site, and then has 1 Si at 2.33 Å and 2 Se at 2.52 to 2.56 Å. At a charge of +2, one Se atom nearby moves 2.1 Å, into the empty site, and then has 2 Se at 2.38 Å and 1 Si at 2.39 Å. At a charge of −2, one Si atom nearby moves 1.1 Å, to lie between two empty sites, and then has 6 Se at 2.49 to 2.54 Å.", "At a charge of 0 the defect can capture a hole from the valence-band top, which frees 0.87 eV. The atoms then move, by 4.8 amu^½ Å in mass-weighted distance, and give 0.38 eV to phonons, so the emission peaks at 0.48 eV. Of that relaxation, 0.06 eV is the correction for the cell's size, mostly for the ions' polarisation beyond it. The motion and its forces are only those within the cell. By the forces that set off that motion, the phonons' mean energy is 21 meV, and so the Huang–Rhys factor is 18. That makes the band 0.21 eV wide at half its height in the cold, and 0.34 eV at 300 K. The two states' parabolas cross 0.15 eV up, which is the classical barrier to capture without light. Any error in HSE06's gap passes into these energies. Stiff modes rule the phonons' mean energy, so the Huang–Rhys factor is a lower bound. In our tests in GaN, this method's emission peaks were 0.15 to 0.9 eV too low.", "With the Fermi level less than 0.02 eV above the valence-band top its energy is below zero, so it would form until it had pushed the Fermi level back.", "At a charge of 0, +1 and +2 it has in effect become Se on Si's site beside a vacancy of Se. No barrier to that change was calculated, so a plain vacancy may persist, with other levels. Only the nearest neighbours are listed, so longer bonds may be left out."]}, "run_times": {"this_property": ["Our DFT code, r²SCAN single point, 2 runs (10 atoms): 7 s (4×4×4 k-mesh) and 15 s (192 k-points) on 4 vCPUs (Intel Xeon).", "Our DFT code, r²SCAN single point with band energies, 4 runs (10 atoms): from 7 s (4×4×4 k-mesh, bands at 15 k-points) to 13 s (4×4×4 k-mesh, bands at 55 k-points) on 4 vCPUs, summing to 40 s.", "Our DFT code, HSE06 single point with band energies (10 atoms, 4×4×4 k-mesh, bands at 3 k-points): 64 s on 16 vCPUs (AMD EPYC).", "Our DFT code, r²SCAN DFPT Γ-point phonons, permittivity and Born charges with their ground state (10 atoms, 4×4×4 k-mesh, 6×6×6 k-mesh for the density and further k-points of its own for the field's response): 80 s on 16 vCPUs (AMD EPYC).", "pydefect, finite-size charge corrections, 20 runs: 2 to 3 s each on 4 vCPUs, summing to 48 s.", "Its runs, timed or not, include those on the perfect crystal, and any on an element, but not those behind its hull of competing phases."]}}